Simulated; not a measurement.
{"material": "amorphous SiO₂/largely crystalline HfO₂ with an oxide layer of B, at 3.6×10¹⁴ cations/cm²", "family": "thinner and thicker dipole layers between amorphous silica and largely crystalline hafnia", "design": {"dopant": "B", "codopant": null, "share": 50, "cations": 4}, "added_cations_1e14_per_cm2": {"B": 3.63}, "method": "Learned potentials made this structure. NEP89 quenched the two films, and PET-MAD relaxed them, and then, with every mass set to 25 u, melted the middle of the stack at 5000 K, held it at 3200 K for 4.5 ps, cooled it to 1400 K in 9 ps and then to 100 K, and relaxed it. r²SCAN at 500 eV (PAW, Γ point, dipole correction) then relaxed it for up to 12 steps, towards 0.12 eV/Å. Atoms tagged 0 stayed where the potentials put them, and those tagged 2 moved as one body. The undoped stacks' and crystalline oxides' values were calculated beforehand in the DFT code, with the same PAW files. A threshold shift is the vacuum step of a blank, which is the same stack with a layer of HfO₂, less this stack's. The blank's layer has as many cations as this one. What HSE06 adds to the blank is taken from a blank with eight. No cell was tested for whether bonds still join the silica to the hafnia.", "check_against_measurements": "At this dose the method failed its check. With La, Al and Y, mean shifts from the blank were 0.165 V off, where predicting no shift gives 0.166, though the three came out in the measured order. From the stack with no layer, which wasn't the check's zero, they were 0.05 V off. The measured values were interpolated or scaled from other doses, and the other elements and quantities are unchecked at this one. No measured shift was compared for B.", "limits": "There is no silicon channel, gate metal or fixed charge, and the layer was put at the interface by hand. The potentials have no explicit long-range electrostatics. PET-MAD's energies favour large dipoles more than r²SCAN's do, so it probably exaggerates differences between layers. The slab's free faces can set its gap. The melt's height is fixed by an assumed volume for each oxide, which the added thickness mostly repeats.", "note": "This is one small glass. Its step scatters from glass to glass by 0.6 to 1.2 V, depending on the layer, so only the mean of many is a prediction. A state's shares are as the DFT code divides it among the atoms, and another division would give other shares.", "zero_of_the_shifts": "The blank only adds HfO₂ to HfO₂, which should shift nothing, yet its vacuum step lies 0.21 ± 0.05 V from that of the stack with no layer, for an unknown cause. So the zero of these shifts is unsure by about that much, and those from the blank were mostly more negative than the measured ones. This layer's mean shift is negative from the blank and positive from the stack with no layer, so the calculation doesn't show which way it moves a threshold.", "threshold_shift_of_all_cells_V": {"mean": -0.098, "standard_error": 0.08, "cells": 127, "mean_from_the_stack_with_no_layer": 0.111}, "r2SCAN": {"vacuum_step_hafnia_less_silica_eV": -2.439, "slab_gap_eV": 3.788, "highest_filled_state_shares": {"O": 0.93, "Si": 0.0, "Hf": 0.05, "B": 0.01}, "lowest_empty_state_shares": {"O": 0.38, "Si": 0.0, "Hf": 0.62, "B": 0.0}, "threshold_shift_V": 0.621, "largest_force_left_eV_per_angstrom": 0.094, "dopants": {"B": {"effective_coordination_number": 2.95, "oxygen_bond_angstrom": 1.378, "share_of_its_oxygens_on_Si": 0.09, "share_of_its_oxygens_on_Hf": 0.91}}, "Si_O_Si_bridges": 47, "oxygens_on_one_Si": 2, "O_O_bonds": 0}, "structure_from_the_learned_potentials": {"cell_angstrom": [10.5, 10.5, 28.0], "elements": "O O O Si O O Si Si O O O O O O Si O O Si Si O O O Si O O Si Si Si Si O O O Si Si O O O O O O O O O Si O Si O O O O O O Si Si Si O Si O Si O Si O O Si O Si Si O O O O O O O Hf Hf O O O Hf O O O Hf O Hf Hf O O O O Hf O Hf O O Hf O Hf O Hf O O Hf O Hf O O O O O O Hf O O O O Hf Hf Hf O O O O O Hf O Hf O O O Hf Hf Hf O O Hf O Hf O O O O O B B O B O O O O O B", "tags": "0101010001001100011110011111000000101000011100110011001110000000111100112121111221111222211111112111122221221222211122112221111212112112212211211111111111", "positions_angstrom": [[1.491, 1.993, 8.924], [2.237, 4.197, 10.276], [9.067, 2.102, 5.419], [5.07, 8.343, 12.028], [9.126, 8.83, 7.576], [2.521, 5.882, 12.234], [10.117, 4.784, 8.3], [3.852, 3.66, 6.588], [1.049, 8.034, 7.643], [6.089, 9.606, 12.215], [8.272, 7.332, 5.576], [5.706, 0.946, 8.146], [7.333, 2.176, 9.82], [0.377, 10.098, 9.216], [5.2, 6.271, 7.202], [8.322, 10.027, 5.381], [3.523, 3.583, 8.148], [0.693, 1.001, 9.956], [1.976, 4.386, 11.865], [0.393, 4.337, 12.144], [8.685, 8.88, 11.865], [2.605, 4.09, 5.675], [10.39, 8.672, 8.579], [1.58, 0.844, 11.326], [9.077, 6.266, 11.743], [8.402, 2.146, 11.042], [7.52, 9.979, 11.533], [9.547, 4.762, 11.403], [1.323, 4.971, 6.05], [8.034, 4.657, 5.772], [4.728, 7.453, 6.196], [4.507, 6.543, 8.65], [7.152, 0.854, 8.897], [3.943, 8.838, 6.492], [2.503, 7.584, 10.162], [4.949, 4.838, 6.498], [9.934, 4.721, 9.847], [9.481, 3.463, 7.596], [6.614, 1.457, 5.7], [8.233, 0.871, 7.678], [0.058, 4.29, 5.31], [7.346, 10.086, 9.899], [2.613, 3.08, 12.602], [3.855, 7.851, 9.308], [1.112, 4.947, 7.678], [1.286, 8.006, 6.03], [9.828, 1.729, 10.41], [3.665, 2.034, 10.458], [4.82, 10.1, 6.065], [6.773, 6.34, 7.463], [8.444, 3.616, 11.722], [9.953, 7.749, 9.815], [9.26, 3.594, 5.979], [5.319, 1.043, 6.555], [2.765, 2.936, 9.404], [4.992, 8.215, 10.42], [2.929, 1.621, 11.89], [9.29, 6.03, 7.661], [9.034, 8.709, 5.952], [0.013, 8.662, 5.302], [8.076, 6.075, 6.579], [2.578, 8.879, 5.642], [1.52, 6.485, 5.553], [8.101, 0.973, 6.055], [7.959, 0.957, 12.068], [2.266, 7.426, 11.775], [9.732, 7.718, 11.416], [0.734, 7.884, 12.074], [3.565, 8.89, 8.071], [4.25, 2.17, 6.159], [3.664, 0.67, 12.963], [6.577, 6.966, 15.287], [6.896, 5.444, 21.991], [7.501, 4.255, 18.876], [4.184, 5.681, 22.091], [4.286, 8.879, 18.313], [0.289, 1.84, 16.332], [0.457, 10.407, 18.739], [0.294, 5.586, 17.077], [4.301, 1.778, 22.131], [8.208, 0.329, 22.133], [5.958, 8.263, 17.232], [2.403, 4.195, 18.932], [9.822, 8.75, 18.507], [1.533, 7.066, 14.859], [6.966, 7.371, 21.305], [1.402, 3.637, 20.522], [5.262, 7.394, 22.524], [10.482, 3.561, 22.11], [7.572, 1.882, 16.915], [1.93, 0.458, 15.239], [4.444, 1.867, 17.343], [3.438, 8.392, 12.469], [3.614, 10.08, 14.637], [8.287, 1.404, 19.773], [5.181, 3.113, 16.033], [9.558, 9.151, 21.926], [3.056, 8.893, 16.785], [3.942, 5.236, 18.313], [8.446, 4.589, 16.191], [9.592, 1.438, 18.178], [8.025, 8.129, 22.698], [8.311, 6.254, 20.16], [9.174, 5.18, 21.685], [5.691, 2.027, 20.698], [6.889, 10.46, 16.601], [2.715, 2.187, 21.049], [4.894, 5.468, 20.276], [8.522, 10.154, 17.735], [2.33, 5.093, 21.528], [2.979, 0.07, 22.29], [8.483, 9.084, 20.216], [6.386, 3.949, 20.543], [5.143, 3.434, 18.529], [3.338, 9.747, 19.928], [9.827, 3.442, 18.089], [10.257, 6.84, 22.171], [4.174, 9.007, 21.76], [6.762, 3.812, 16.987], [8.818, 7.834, 15.656], [4.631, 3.728, 22.605], [5.492, 0.088, 22.251], [8.019, 3.368, 21.589], [7.806, 9.462, 15.191], [0.727, 7.324, 18.839], [9.218, 5.431, 18.434], [3.456, 7.168, 18.915], [9.386, 1.872, 21.468], [4.871, 8.51, 14.665], [0.206, 0.423, 22.078], [10.458, 8.526, 16.564], [10.334, 3.932, 16.086], [6.828, 0.188, 20.625], [1.784, 7.211, 16.824], [5.498, 0.263, 18.312], [2.877, 7.421, 21.986], [1.688, 0.291, 20.557], [5.846, 5.832, 17.252], [1.294, 6.898, 20.779], [5.799, 8.842, 20.358], [0.329, 1.942, 19.979], [0.005, 5.17, 20.108], [0.836, 8.867, 20.894], [4.945, 0.481, 15.802], [5.731, 7.557, 14.298], [6.108, 7.017, 16.645], [0.635, 4.86, 14.572], [1.576, 1.269, 16.242], [8.526, 7.184, 17.589], [2.501, 1.643, 17.212], [5.791, 7.185, 12.969], [3.071, 5.741, 16.675], [9.745, 6.78, 14.323], [0.507, 6.233, 14.528]]}, "structure_after_r2SCAN": {"cell_angstrom": [10.5, 10.5, 28.0], "elements": "O O O Si O O Si Si O O O O O O Si O O Si Si O O O Si O O Si Si Si Si O O O Si Si O O O O O O O O O Si O Si O O O O O O Si Si Si O Si O Si O Si O O Si O Si Si O O O O O O O Hf Hf O O O Hf O O O Hf O Hf Hf O O O O Hf O Hf O O Hf O Hf O Hf O O Hf O Hf O O O O O O Hf O O O O Hf Hf Hf O O O O O Hf O Hf O O O Hf Hf Hf O O Hf O Hf O O O O O B B O B O O O O O B", "tags": "0101010001001100011110011111000000101000011100110011001110000000111100112121111221111222211111112111122221221222211122112221111212112112212211211111111111", "positions_angstrom": [[1.491, 1.993, 8.924], [2.182, 4.239, 10.254], [9.067, 2.102, 5.419], [4.924, 8.535, 12.045], [9.126, 8.83, 7.576], [2.497, 5.967, 12.208], [10.117, 4.784, 8.3], [3.852, 3.66, 6.588], [1.049, 8.034, 7.643], [5.982, 9.782, 12.13], [8.272, 7.332, 5.576], [5.706, 0.946, 8.146], [7.322, 2.182, 9.818], [0.387, 10.09, 9.244], [5.2, 6.271, 7.202], [8.322, 10.027, 5.381], [3.523, 3.583, 8.148], [0.685, 1.012, 9.956], [1.953, 4.478, 11.842], [0.382, 4.399, 12.203], [8.575, 8.881, 11.841], [2.605, 4.09, 5.675], [10.39, 8.672, 8.579], [1.56, 0.918, 11.342], [9.04, 6.277, 11.779], [8.402, 2.161, 11.027], [7.461, 10.02, 11.503], [9.543, 4.786, 11.415], [1.323, 4.971, 6.05], [8.034, 4.657, 5.772], [4.728, 7.453, 6.196], [4.507, 6.543, 8.65], [7.152, 0.854, 8.897], [3.943, 8.838, 6.492], [2.449, 7.592, 10.104], [4.949, 4.838, 6.498], [9.938, 4.744, 9.859], [9.481, 3.463, 7.596], [6.614, 1.457, 5.7], [8.233, 0.871, 7.678], [0.058, 4.29, 5.31], [7.342, 10.081, 9.871], [2.606, 3.201, 12.6], [3.839, 7.846, 9.305], [1.112, 4.947, 7.678], [1.286, 8.006, 6.03], [9.818, 1.748, 10.382], [3.647, 2.108, 10.477], [4.82, 10.1, 6.065], [6.773, 6.34, 7.463], [8.454, 3.623, 11.727], [9.902, 7.761, 9.811], [9.26, 3.594, 5.979], [5.319, 1.043, 6.555], [2.738, 2.97, 9.4], [4.944, 8.213, 10.456], [2.886, 1.733, 11.898], [9.29, 6.03, 7.661], [9.034, 8.709, 5.952], [0.013, 8.662, 5.302], [8.076, 6.075, 6.579], [2.578, 8.879, 5.642], [1.52, 6.485, 5.553], [8.101, 0.973, 6.055], [7.961, 0.972, 12.05], [2.206, 7.498, 11.718], [9.65, 7.741, 11.406], [0.661, 7.903, 12.046], [3.565, 8.89, 8.071], [4.25, 2.17, 6.159], [3.598, 0.851, 13.034], [6.481, 7.808, 15.462], [6.733, 6.356, 22.062], [7.355, 5.151, 18.955], [4.021, 6.593, 22.162], [4.127, 9.759, 18.411], [0.165, 2.74, 16.381], [0.305, 11.308, 18.808], [0.12, 6.466, 17.064], [4.138, 2.69, 22.201], [8.045, 1.241, 22.204], [5.784, 9.115, 17.372], [2.225, 5.134, 19.005], [9.662, 9.661, 18.565], [1.315, 7.886, 14.889], [6.803, 8.283, 21.375], [1.239, 4.549, 20.592], [5.1, 8.306, 22.595], [10.319, 4.473, 22.181], [7.535, 2.803, 16.994], [1.817, 1.319, 15.323], [4.291, 2.733, 17.457], [3.306, 8.515, 12.382], [3.464, 10.72, 14.913], [8.134, 2.316, 19.845], [5.094, 3.879, 16.113], [9.396, 10.064, 21.997], [2.872, 9.737, 16.872], [3.777, 6.162, 18.416], [8.252, 5.501, 16.243], [9.441, 2.362, 18.24], [7.862, 9.041, 22.768], [8.148, 7.166, 20.231], [9.012, 6.093, 21.755], [5.528, 2.94, 20.768], [6.773, 11.426, 16.682], [2.552, 3.1, 21.12], [4.732, 6.38, 20.347], [8.37, 11.053, 17.826], [2.167, 6.006, 21.599], [2.816, 0.982, 22.361], [8.32, 9.997, 20.286], [6.223, 4.862, 20.613], [4.96, 4.336, 18.599], [3.185, 10.696, 19.987], [9.678, 4.361, 18.12], [10.095, 7.753, 22.241], [4.011, 9.92, 21.831], [6.609, 4.708, 17.071], [8.608, 8.73, 15.704], [4.469, 4.64, 22.676], [5.329, 1.001, 22.321], [7.856, 4.28, 21.66], [7.622, 10.371, 15.284], [0.538, 8.186, 18.895], [9.073, 6.341, 18.499], [3.315, 8.096, 19.088], [9.223, 2.785, 21.538], [4.608, 9.081, 14.752], [0.044, 1.335, 22.149], [10.271, 9.416, 16.623], [10.118, 4.815, 16.081], [6.665, 1.1, 20.696], [1.54, 8.059, 16.835], [5.409, 1.187, 18.435], [2.714, 8.333, 22.057], [1.525, 1.204, 20.628], [5.686, 6.689, 17.384], [1.131, 7.811, 20.85], [5.636, 9.754, 20.428], [0.166, 2.861, 20.043], [-0.163, 6.071, 20.182], [0.673, 9.78, 20.964], [4.79, 1.244, 15.959], [5.529, 8.16, 14.447], [5.976, 7.881, 16.8], [0.266, 5.764, 14.502], [1.446, 2.148, 16.304], [8.364, 8.074, 17.654], [2.355, 2.513, 17.306], [5.606, 7.572, 13.212], [2.95, 6.71, 16.772], [9.521, 7.775, 14.297], [0.237, 7.142, 14.485]]}, "run_times": ["melt and quench of 2 cells with the learned potential PET-MAD, 64 runs (154 atoms): 2,157 to 5,452 s each on 4 vCPUs (AMD EPYC, Intel Xeon).", "r²SCAN relaxation, 128 runs (154 atoms): 102 to 802 s each on 16 vCPUs (AMD EPYC, Intel Xeon).", "HSE06 single point, 4 runs (154 atoms): 323 to 417 s each on 16 vCPUs (AMD EPYC)."]}